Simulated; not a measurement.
{"formula": "V13Al3", "space_group": "Amm2", "property": "electric field gradients and quadrupole couplings", "method": {"name": "r²SCAN", "program": "dft", "known_error": "In our tests on 74 crystals, none a known magnet or with a U, 83 quadrupole couplings lay typically 10% from the measured ones, but small ones can be far off, and in four salts with nearly degenerate d orbitals Fe's Mössbauer splittings were mostly 1.6 to 3 times too large."}, "notes": ["The gradients are for atoms at rest. Vzz is the tensor's principal value of largest size. A coupling is the size of eQVzz/h, for the isotope's tabulated quadrupole moment Q (Stone, IAEA, INDC(NDS)-0833, 2021). A site's number counts its element's sites in the structure's order.", "The gradients are those of the magnetic state, whose order, uneven filling of the orbitals or slight distortion can give a site a gradient or an asymmetry that the structure's symmetry forbids. Where it makes a site's atoms differ, the largest is given. An NQR line leaves out the hyperfine field of that order, which would split it.", "The remaining notes are on the crystal's structure and ground state.", "r²SCAN can give a metal moments that are too large, or that the real one lacks, and can choose the wrong order.", "r²SCAN's large moments on V made several metals' volumes over 5% too large in our tests."], "caution": "Some of these results are doubtful; see the notes after them.", "values": {"sites": {"V1": {"Vzz_1e21_V_per_m2": -2.09, "asymmetry": 0.73, "isotope": "51V", "quadrupole_coupling_size_MHz": 2.63, "highest_NQR_line_MHz": 0.531}, "V2": {"Vzz_1e21_V_per_m2": -2.04, "asymmetry": 0.8, "isotope": "51V", "quadrupole_coupling_size_MHz": 2.56, "highest_NQR_line_MHz": 0.511}, "V3": {"Vzz_1e21_V_per_m2": 2.15, "asymmetry": 0.48, "isotope": "51V", "quadrupole_coupling_size_MHz": 2.71, "highest_NQR_line_MHz": 0.567}, "V4": {"Vzz_1e21_V_per_m2": 2.69, "asymmetry": 0.96, "isotope": "51V", "quadrupole_coupling_size_MHz": 3.39, "highest_NQR_line_MHz": 0.654}, "V5": {"Vzz_1e21_V_per_m2": -1.58, "asymmetry": 0.94, "isotope": "51V", "quadrupole_coupling_size_MHz": 1.99, "highest_NQR_line_MHz": 0.385}, "V6": {"Vzz_1e21_V_per_m2": -1.83, "asymmetry": 0.27, "isotope": "51V", "quadrupole_coupling_size_MHz": 2.3, "highest_NQR_line_MHz": 0.488}, "V7": {"Vzz_1e21_V_per_m2": -2.02, "asymmetry": 0.27, "isotope": "51V", "quadrupole_coupling_size_MHz": 2.54, "highest_NQR_line_MHz": 0.541}, "Al1": {"Vzz_1e21_V_per_m2": -0.4, "asymmetry": 0.76, "Vzz_axis": "along b", "isotope": "27Al", "quadrupole_coupling_size_MHz": 1.42, "highest_NQR_line_MHz": 0.392}, "Al2": {"Vzz_1e21_V_per_m2": 0.72, "asymmetry": 0.73, "Vzz_axis": "at 61° to its shortest bond (to V)", "isotope": "27Al", "quadrupole_coupling_size_MHz": 2.57, "highest_NQR_line_MHz": 0.71}}}, "structure": {"cell": {"a": 8.526, "b": 6.047, "c": 8.707}, "sites": [["V", "2a", 0, 0, 0], ["V", "2a", 0, 0, 0.4831], ["V", "2b", 0.5, 0, 0.0088], ["V", "4c", 0.253, 0, 0.7405], ["V", "4d", 0, 0.2301, 0.7418], ["V", "4e", 0.5, 0.2642, 0.2569], ["V", "8f", 0.2428, 0.2572, 0.4908], ["Al", "2b", 0.5, 0, 0.5032], ["Al", "4c", 0.2477, 0, 0.2424]], "relaxed_in": "r²SCAN", "starting_structure": "a guess, made by putting other elements into another crystal's structure, and relaxing or resizing it with learned potentials"}, "ground_state": {"method": "r²SCAN", "program": "dft", "energy_above_hull_meV_per_atom": 27, "magnetic_order": "antiferromagnetic"}, "notes_on_the_results": {"notes": ["By Löwdin's projections, Al1's p orbital along the axis of Vzz holds 0.98 electrons, and the two across it 0.91 each on average; Al2's p orbital along the axis of Vzz holds 0.90 electrons, and the two across it 0.98 each on average. These counts move charge from anions to cations, so they compare only between sites with like neighbours, and to about 0.03 electron. In our tests an imbalance of under 0.2 electron followed the gradient poorly.", "At V1, V2, V3, V4, V5, V6 and V7, a coarser mesh of k-points may change the gradient by up to a quarter, or by 0.04 × 10²¹ V/m² where it is small.", "Where the asymmetry is near 1, Vzz's sign and axis say little.", "The remaining notes are on the crystal's structure and ground state.", "An estimate puts this formula's other structure higher. It rests on a stored DFT result in the DFT code's r²SCAN."]}, "run_times": {"this_property": ["r²SCAN single point with electric field gradients, 2 runs (32 atoms, spin-polarised): 3.1 min (128 k-points) and 5.4 min (250 k-points) on 16 vCPUs (AMD EPYC).", "r²SCAN single point (32 atoms, 200 k-points, spin-polarised): 3.6 min on 16 vCPUs (AMD EPYC).", "Together these used 3.2 vCPU-hours."]}}